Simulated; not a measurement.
{"formula": "Gd3CuSiS7", "space_group": "P6_3", "property": "effective masses", "method": {"name": "r²SCAN without spin–orbit coupling or phonons, as the bare bands' conductivity masses, averaged over each edge's carriers at 300 K", "program": "The DFT code and BoltzTraP2 26.3.1", "known_error": "We have no test on magnets, whose masses depend strongly on the functional."}, "notes": ["A carrier's mass is the harmonic mean over directions.", "The distance to the next band is the least at one k-point, among the states within 0.1 eV of the edge.", "The masses are averaged over magnetic domains.", "A density-of-states mass is that of one band with both spins which would hold as many carriers.", "Spin–orbit coupling on its heavy atoms can change the masses markedly.", "The moments are held in their order, which a real crystal may have lost at 300 K. Another order, even of nearly the same energy, can halve or double a heavy mass.", "Coordinates of k are in the reciprocal axes of the conventional cell.", "The remaining notes are on the crystal's structure and ground state.", "The gap in r²SCAN is typically 20 to 30% too narrow, by our tests.", "r²SCAN can choose the wrong magnetic order, or give one to a crystal that really has none."], "caution": "The crystal's structure or ground state is in some doubt; see the notes after the results.", "values": {"electron_mass_mₑ": 1.2, "electron_masses_by_direction_mₑ": {"in the ab plane": 1.4, "along c": 0.98}, "electron_density_of_states_mass_mₑ": 1.1, "effective_density_of_conduction_states_at_300_K_per_cm3": 3.1e+19, "conduction_bottom_at": "near k = (0.27, 0.37, 0)", "distance_to_the_next_conduction_band_of_its_spin_eV": 0.15, "distance_to_the_conduction_bottom_of_the_other_spin_eV": 0.07, "hole_mass_mₑ": 1.7, "hole_masses_by_direction_mₑ": {"in the ab plane": 1.3, "along c": 5.0}, "hole_density_of_states_mass_mₑ": 2.0, "effective_density_of_valence_states_at_300_K_per_cm3": 6.9e+19, "valence_top_at": "near k = (0, 0, 0.29)", "distance_to_the_next_valence_band_of_its_spin_eV": 0.0, "distance_to_the_valence_top_of_the_other_spin_eV": 0.04}, "structure": {"cell": {"a": 9.976, "c": 5.72}, "sites": [["Gd", "6c", 0.1271, 0.3571, 0], ["Cu", "2a", 0, 0, 0.4634], ["Si", "2b", "1/3", "2/3", 0.5888], ["S", "2b", "1/3", "2/3", 0.2217], ["S", "6c", 0.0911, 0.2544, 0.4771], ["S", "6c", 0.1088, 0.5851, 0.7349]], "relaxed_in": "r²SCAN", "starting_structure": "a calculated one from the Materials Project"}, "ground_state": {"method": "r²SCAN", "program": "dft", "energy_above_hull_meV_per_atom": 0, "magnetic_order": "ferrimagnetic", "kind_of_order_is_decided_in_this_method": false}, "notes_on_the_results": {"notes": ["The remaining notes are on the crystal's structure and ground state.", "The magnetic order is undecided, since the lowest states are too close to rank with confidence.", "The gap depends on the order: in r²SCAN and on the same k-points, another state, with opposed spins and no net moment, has a gap that is 0.05 eV wider."]}, "run_times": {"this_property": ["r²SCAN single point with band energies, 10 runs (24 atoms, 128 k-points, spin-polarised): from 80 s (bands at 1 k-point) to 4.0 min (bands at 120 k-points) on 16 vCPUs, summing to 32 min.", "BoltzTraP2, band interpolation and Boltzmann transport (24 atoms, 44 bands, 534 irreducible k-points): 12 s on 4 vCPUs (Intel Xeon).", "Together these used 8.5 vCPU-hours."]}}